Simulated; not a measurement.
{"series": "The residual resistivity of W (bcc) with Cr on sites of W", "what_changes": "their number", "about": "These values are gathered from the members' own records, and the series may have further members that aren't given here. A pair of members is compared in the methods that have both. The methods disagree on it if two put it in opposite orders, each by more than any stated margin, and it's otherwise too close to tell if one is within that margin. Signs are counted likewise. A percentage is null where the mean size is within the margin. Agreement between methods doesn't show that they're right.", "quantities": [{"quantity": "the residual resistivity, in µΩ·cm", "methods_and_checks": ["The Kubo–Greenwood formula on plane-wave DFT in VASP, with our own extrapolation from an added scattering rate η to none, in three random supercells of about 200 sites, with their atoms at rest after relaxations by a learned potential and then PBEsol. The cells' scatter leaves a value unsure by several per cent or more, in all the methods alike, so close members' order is unsure. We didn't calculate whether a crystal would hold so much disorder. We compared about 680 of our results with about 3 defects for each 100 sites, in PBEsol, with the dilute limit by another method and program, which they needn't match exactly. In hosts with ample carriers, about 530 defects with no spin gave a median of 0.99 times that limit, with four fifths between 0.78 and 1.22 times, and all between 0.3 and 2.5. Another 70 weak scatterers, whose limit is under 5 µΩ·cm, gave 0.8 to 2.3 times, and 34 that were run with spin 0.2 to 1.9. In semimetals and other hosts with few carriers, 46 gave 0.1 to 3.3 times. That leaves out the cases that we call unresolved and ten whose guests lay in another place, and no larger amount was compared. The functionals share these errors, so their spread is no bound on them. This method narrowly passed its lab check on crystals. r²SCAN (or PBEsol, for three with moments) was off by a factor of 1.32 on average, where our limit for passing is 1.35, against the measured residual resistivities of 21 crystals with 2 to 26% of vacancies or solutes. It gave 0.6 to 1.3 times the measured value, but 3.5 times for one nitride whose perfect crystal is unstable. It put in the right order all ten pairs that differ only in amount, and whose measured values differ by over 20%. None had interstitials or exchanged atoms, and none was of NiAl, TiN, Ru, Mo, Rh or Ir."], "members": [{"member": "6.0 for each 100 of all its sites", "note": "In r²SCAN, PBEsol and LDA a higher range of η moves the value by over 20%. Spin–orbit coupling, which these values lack, raised the resistivity of a lone defect of their sort by 54% in our other runs.", "r²SCAN": 2.0, "PBEsol": 1.8, "LDA": 1.8}, {"member": "25.0 for each 100 of all its sites", "note": "In r²SCAN, PBEsol and LDA a higher range of η moves the value by over 20%. Spin–orbit coupling, which these values lack, raised the resistivity of a lone defect of their sort by 54% in our other runs.", "r²SCAN": 5.1, "PBEsol": 5.0, "LDA": 5.1}], "agreement": {"margin": 2.0, "all methods": {"on_each_member's_sign": {"agree": 1, "disagree": 0, "too_close_to_tell": 1}, "on_each_pair's_order": {"agree": 1, "disagree": 0}}, "PBEsol against r²SCAN": {"on_each_member's_sign": {"agree": 1, "disagree": 0, "too_close_to_tell": 1}, "on_each_pair's_order": {"agree": 1, "disagree": 0}, "mean_difference": -0.15, "mean_absolute_difference_as_percent_of_the_mean_size": 4.2, "mean_absolute_difference_in_changes_between_members_as_percent_of_their_mean_size": 3.2}, "LDA against r²SCAN": {"on_each_member's_sign": {"agree": 1, "disagree": 0, "too_close_to_tell": 1}, "on_each_pair's_order": {"agree": 1, "disagree": 0}, "mean_difference": -0.1, "mean_absolute_difference_as_percent_of_the_mean_size": 2.8, "mean_absolute_difference_in_changes_between_members_as_percent_of_their_mean_size": 6.5}}}]}